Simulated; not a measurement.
{"formula": "BiAl2SbO8", "space_group": "Cmmm", "property": "effective masses", "method": {"name": "r²SCAN without spin–orbit coupling or phonons, as the bare bands' conductivity masses, averaged over each edge's carriers at 300 K", "program": "The DFT code and BoltzTraP2 26.3.1"}, "notes": ["A carrier's mass is the harmonic mean over directions.", "The distance to the next band is the least at one k-point, among the states within 0.1 eV of the edge.", "Spin–orbit coupling on its heavy atoms can change the masses markedly.", "The remaining notes are on the crystal's structure and ground state.", "The gap in r²SCAN is typically 20 to 30% too narrow, by our tests."], "caution": "Some of these results are doubtful; see the notes after them.", "values": {"electron_mass_mₑ": 0.26, "electron_masses_by_direction_mₑ": {"along a": 0.2, "along c": 0.29, "along b": 0.35}, "electron_density_of_states_mass_mₑ": 0.26, "effective_density_of_conduction_states_at_300_K_per_cm3": 3.4e+18, "conduction_bottom_at": "Γ", "distance_to_the_next_conduction_band_eV": 3.65, "hole_mass_mₑ": 1.5, "hole_masses_by_direction_mₑ": {"along a": 1.1, "along b": 1.6, "along c": 1.9}, "hole_density_of_states_mass_mₑ": 1.4, "effective_density_of_valence_states_at_300_K_per_cm3": 4.3e+19, "valence_top_at": "Γ", "distance_to_the_next_valence_band_eV": 0.54}, "structure": {"cell": {"a": 6.374, "b": 6.487, "c": 6.188}, "sites": [["Bi", "2a", 0, 0, 0], ["Al", "4l", 0, 0.5, 0.2579], ["Sb", "2d", 0, 0, 0.5], ["O", "4g", 0.321, 0, 0], ["O", "4h", 0.309, 0, 0.5], ["O", "8n", 0, 0.2065, 0.2625]], "relaxed_in": "r²SCAN", "starting_structure": "a calculated one from the Alexandria database"}, "ground_state": {"method": "r²SCAN", "program": "dft", "energy_above_hull_meV_per_atom": 69, "magnetic_order": "none"}, "notes_on_the_results": {"notes": ["The gap of these bands, 1.11 eV, is well under HSE06's with spin–orbit coupling, 2.23, so a light band's mass is probably too light."], "on_the_method": {"known_error": "These bands' gap is far from HSE06's, which our tests don't cover, and a light band's mass can then be off by a factor of two or more."}}, "run_times": {"this_property": ["r²SCAN single point with band energies, 4 runs (12 atoms, 72 k-points): from 8 s (bands at 80 k-points) to 14 s (bands at 128 k-points) on 4 vCPUs (AMD EPYC), summing to 44 s.", "r²SCAN single point with band energies, 2 runs (12 atoms, 72 k-points, bands at 320 k-points): 8 to 12 s each on 16 vCPUs (AMD EPYC).", "BoltzTraP2, band interpolation and Boltzmann transport (12 atoms, 2 bands, 360 irreducible k-points): 15 s on 4 vCPUs (AMD EPYC).", "Together these used 9.3 vCPU-minutes."]}}